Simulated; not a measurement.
{"formula": "Li4UO5", "space_group": "I4/m", "property": "point defect", "of": {"defect": "Nb on U's site"}, "method": {"name": "r²SCAN supercell at one k-point, searched from several starting structures in PBEsol, relaxed in VASP, given its energies by single points in our DFT code, corrected for its size, and set against HSE06's band edges", "program": "VASP 6.6.1 for the supercells' structures, with our DFT code for their energies, our DFT code for the band edges and the permittivity, and pydefect 0.10.1 for the correction", "known_error": "Twenty-four acceptors' levels were 0.26 eV from measured ones on average, and mostly too deep, and localised holes were up to 0.8 eV too deep; formation energies were 0.5 eV off for Schottky and Frenkel pairs, nearly all in halides, and a like calculation of neutral oxygen vacancies was 0.8 eV off. All those tests but the oxygen vacancies' had VASP's energies for the supercells, and not our DFT code's. The cells weren't relaxed again in our DFT code, which would usually change the energies only slightly. A capture's relaxation and emission peak are more sensitive to that."}, "notes": ["Charges from +1 to −1 were calculated, in a supercell of 80 atoms whose images lie 9.5 Å apart. There, at one mean-value k-point, away from Γ, VASP relaxed nine defect structures with PBEsol, and then, with r²SCAN, the best at each charge that the defect held. A relaxation stops, often at its first step in the second functional, once it is predicted to gain under 4 meV more in the first or 8 meV in the second, and that gain is counted. One that runs out of steps may have up to 50 meV left. The size correction (after Kumagai and Oba) uses a static permittivity of 13 to 22 by axis.", "The remaining notes are on the crystal's structure and ground state.", "Where empty 5f levels set the gap, that in r²SCAN can be far narrower than a hybrid functional's, and we haven't tested it against measurement.", "With spin–orbit coupling a gap in r²SCAN is usually too narrow, so it needn't be nearer the real one than the gap without."], "caution": "Some of these results are doubtful; see the notes after them.", "values": {"host_band_gap_eV": 4.03, "stable_charges": null, "transition_levels": [{"charges": "+1/0", "above_valence_band_eV": null, "below_conduction_band_eV": null}, {"charges": "0/-1", "above_valence_band_eV": null, "below_conduction_band_eV": null}], "formation_energy_with_fermi_level_at_valence_band_top_eV": {"+1": null, "0": 1.48, "-1": 2.62}, "formation_energy_with_fermi_level_in_mid_gap_eV": 0.6, "growth_for_these_energies": {"favours_the_defect": "most", "chemical_potentials_from_elements_at_0_K_eV": {"Nb": -8.87, "U": -11.28}, "in_equilibrium_with": ["O₂ gas at 1000 K and 1 bar", "solid Li₆UO₆ from the Materials Project", "solid Li₃NbO₄ from the Materials Project"]}, "unpaired_electrons": {"+1": null, "0": 1, "-1": 0}, "capture_of_a_carrier": {"charge_before": 0, "captures": "electron", "zero_phonon_line_eV": 2.89, "relaxation_energy_eV": 1.29, "mean_phonon_energy_meV": 58, "huang_rhys_factor": 22.4, "classical_barrier_to_nonradiative_capture_eV": 0.49, "emission_peak_if_radiative_eV": 1.6, "emission_width_at_300_K_eV": 0.72}}, "structure": {"cell": {"a": 6.689, "c": 4.44}, "sites": [["Li", "8h", 0.1854, 0.4191, 0], ["U", "2a", 0, 0, 0], ["O", "2b", 0, 0, 0.5], ["O", "8h", 0.0868, 0.7112, 0]], "relaxed_in": "r²SCAN", "starting_structure": "a calculated one from the Materials Project"}, "ground_state": {"method": "r²SCAN", "program": "our DFT code", "energy_above_hull_meV_per_atom": 0, "magnetic_order": "none"}, "notes_on_the_results": {"notes": ["Those differ slightly, which adds to the error of any difference between the runs, and can by itself fail a check.", "Aligned by the mean electrostatic potential, HSE06's valence-band top lies 0.79 eV below r²SCAN's, and its conduction-band bottom 0.89 eV above r²SCAN's, whose gap is 2.36 eV with the supercell's settings. These values leave out spin–orbit coupling, which narrows the ground state's gap by 0.42 eV. Unless it is said below, a deep level stays put while those edges move, so its depth changes by that edge's shift.", "The formation energies and levels are from single points in our DFT code with r²SCAN, at the same k-point, on the structures that VASP relaxed: the perfect cell's and the defect's at charges of +1 and −1, and also as the trapped hole distorts it. The elements' energies are our DFT code's too, as the chemical potentials are. The structures, the spins, the orbitals that decide which states count and the relaxation that follows a capture are VASP's. So are r²SCAN's own gap and band edges above, and the energy by which the perfect crystal traps a carrier, which therefore compares only roughly with the energies here.", "The level (+1/0) isn't settled, since if the localised hole comes out too deep, it comes out too near the valence band. At the level (0/−1) the hole is localised on a single O (one with 5 Li and 1 Nb neighbours). Its energy is taken from the orbital that it empties, in the distorted cell with that orbital filled, since r²SCAN would spread it out, and moves with the valence-band top from r²SCAN to HSE06.", "At a charge of −1, it has 6 O at 2.00 to 2.10 Å, where U had 6 O at 2.02 to 2.22 Å. At a charge of +1, it has 6 O at 1.87 to 2.12 Å, where U had 6 O at 2.02 to 2.22 Å, and lies 0.3 Å off the site, and two O have formed a bond of 1.54 Å. At a charge of 0 the defect has the localised hole. 67% of its orbital is on one O, with 17% on another O nearby. The first O's 5 bonds to Li, of 1.99 to 2.14 Å, lengthen by between 0.01 and 0.35 Å, and its bond to Nb, of 2.00 Å, lengthens by 0.15 Å.", "At a charge of 0 the defect can capture an electron from the conduction-band bottom, which frees 2.89 eV. The atoms then move, by 2.3 amu^½ Å in mass-weighted distance, and give 1.29 eV to phonons, so the emission peaks at 1.60 eV. Of that relaxation, 0.41 eV is the correction for the cell's size, mostly for the ions' polarisation beyond it. The motion and its forces are only those within the cell. By the forces that set off that motion, the phonons' mean energy is 58 meV, and so the Huang–Rhys factor is 22. That makes the band 0.64 eV wide at half its height in the cold, and 0.72 eV at 300 K. The two states' parabolas cross 0.49 eV up, which is the classical barrier to capture without light. Any error in HSE06's gap passes into these energies. Stiff modes rule the phonons' mean energy, so the Huang–Rhys factor is a lower bound. This isn't the light of a transition within Nb's own d or f shells, which wasn't calculated. The electron is taken from its band's edge, though by this method it first traps itself in this crystal, by 0.80 eV, which would lower the zero-phonon line by as much. In our tests in GaN, this method's emission peaks were 0.15 to 0.9 eV too low.", "Where Nb has a partly filled d or f shell, its levels are less sure, since r²SCAN misplaces such a shell. Much of the conduction-band bottom lies on U, whose 5f levels r²SCAN misplaces, so the defect's levels are less sure than usual.", "By this method a hole also traps itself in the perfect crystal, by 0.39 eV, so no more than the rest of its depth binds it to the defect.", "O₂ is taken as no richer than at 1000 K and 1 bar, and all else is at 0 K. With the Fermi level less than 1.41 eV below the conduction-band bottom its energy is below zero, so it would form until it had pushed the Fermi level back.", "The charge 0 is stable by only 0.24 eV, which is within this method's error, so it may not be stable at all. This Nb has no valence electron left to give once the defect's charge is −1, so at +1 the further holes are on the host's atoms. Only the nearest neighbours are listed, so longer bonds may be left out. HSE06 often makes so wide a gap too narrow, by a few tenths of an eV or, in the widest, by over 2 eV, so levels may lie further from one edge or both than is given, and one just inside the true gap may be missed. The edges' error also passes into the formation energies of charged states, and of those with a shallow or localised carrier.", "With two or more holes, this defect may have a lower structure than the search found, since two O atoms can then bond, and not every pair was tried. So the values that this is likeliest to change aren't given, and the others are for the structures that were found.", "The remaining notes are on the crystal's structure and ground state.", "Learned potentials relaxed some other structures of this formula and put them higher, and DFT didn't calculate them, so one may still be lower."]}, "run_times": {"this_property": ["Our DFT code, r²SCAN single point, 5 runs: from 4 s (10 atoms, 96 k-points) to 93 s (80 atoms, 1 k-point, charged cell) on 4 vCPUs, summing to 3.2 min.", "Our DFT code, HSE06 single point with band energies (10 atoms, 5×5×5 k-mesh, bands at 5 k-points): 42 s on 16 vCPUs (AMD EPYC).", "Our DFT code, r²SCAN single point with band energies (10 atoms, 7×7×7 k-mesh, bands at 4 k-points): 9 s on 4 vCPUs (AMD EPYC).", "Our DFT code, r²SCAN DFPT Γ-point phonons, permittivity and Born charges with their ground state (10 atoms, 160 k-points, 640-point k-mesh for the field's response in a reduced basis, 1,024-point k-mesh for the sum of the electric susceptibility): 1.9 min on 16 vCPUs (AMD EPYC).", "pydefect, finite-size charge corrections, 16 runs: 2 to 4 s each on 4 vCPUs, summing to 36 s.", "Our DFT code, r²SCAN single point with band energies (10 atoms, 7×7×7 k-mesh, bands at 18 k-points): 26 s on 4 vCPUs (Intel Xeon).", "Its runs, timed or not, include those on the perfect crystal, and any on an element, but not those behind its hull of competing phases."]}}